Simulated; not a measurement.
{"material": "amorphous SiO₂/largely crystalline HfO₂ with an oxide layer of 50% Ge and 50% Ti", "family": "dipole layers between amorphous silica and largely crystalline hafnia", "design": {"dopant": "Ge", "codopant": "Ti", "share": 50}, "added_cations_1e14_per_cm2": {"Ge": 3.63, "Ti": 3.63}, "method": "Learned potentials made this structure. NEP89 quenched the two films, and PET-MAD relaxed them, and then, with every mass set to 25 u, melted the middle of the stack at 5000 K, held it at 3200 K for 4.5 ps, cooled it to 1400 K in 9 ps and then to 100 K, and relaxed it. r²SCAN at 500 eV (PAW, Γ point, dipole correction) then relaxed it for up to 12 steps, towards 0.12 eV/Å. Atoms tagged 0 stayed where the potentials put them, and those tagged 2 moved as one body. The undoped stacks' and crystalline oxides' values were calculated beforehand in the DFT code, with the same PAW files. A threshold shift is the vacuum step of a blank, which is the same stack with a layer of HfO₂, less this stack's.", "check_against_measurements": "This method missed its check: for six elements, differences between mean shifts were 0.32 V off, where 0.25 was allowed and predicting no change gives 0.44. That supports a large change's direction, and not its size. The other quantities are unchecked. No measured shift was compared for Ge. Measured with Ti alone, in other stacks: about +0.25 V for 1 nm of its oxide (Maeng et al., Applied Physics Letters 96, 082905, 2010).", "limits": "There is no silicon channel, gate metal or fixed charge, and the layer was put at the interface by hand. The potentials have no explicit long-range electrostatics. PET-MAD's energies favour large dipoles more than r²SCAN's do, so it probably exaggerates differences between layers. The slab's free faces can set its gap. The melt's height is fixed by an assumed volume for each oxide, which the added thickness mostly repeats.", "note": "This is one small glass. Its step scatters from glass to glass by 0.6 to 1.2 V, depending on the layer, so only the mean of many is a prediction. A state's shares are as the DFT code divides it among the atoms, and another division would give other shares.", "zero_of_the_shifts": "The blank only adds HfO₂ to HfO₂, which should shift nothing, yet its vacuum step lies 0.26 ± 0.05 V from that of the stack with no layer, for an unknown cause. So the zero of these shifts is unsure by about that much, and those from the blank were mostly more negative than the measured ones. This layer's mean shift is negative from the blank and positive from the stack with no layer, so the calculation doesn't show which way it moves a threshold.", "threshold_shift_of_all_cells_V": {"mean": -0.12, "standard_error": 0.07, "cells": 124, "mean_from_the_stack_with_no_layer": 0.134}, "r2SCAN": {"vacuum_step_hafnia_less_silica_eV": -0.348, "slab_gap_eV": 2.294, "highest_filled_state_shares": {"Si": 0.0, "O": 0.94, "Hf": 0.06, "Ge": 0.0, "Ti": 0.0}, "lowest_empty_state_shares": {"Si": 0.02, "O": 0.22, "Hf": 0.01, "Ge": 0.0, "Ti": 0.75}, "threshold_shift_V": -0.812, "largest_force_left_eV_per_angstrom": 0.096, "dopants": {"Ge": {"effective_coordination_number": 3.95, "oxygen_bond_angstrom": 1.752, "share_of_its_oxygens_on_Si": 0.43, "share_of_its_oxygens_on_Hf": 0.43}, "Ti": {"effective_coordination_number": 4.37, "oxygen_bond_angstrom": 1.893, "share_of_its_oxygens_on_Si": 0.44, "share_of_its_oxygens_on_Hf": 0.61}}, "Si_O_Si_bridges": 38, "oxygens_on_one_Si": 20, "O_O_bonds": 0}, "structure_from_the_learned_potentials": {"cell_angstrom": [10.5, 10.5, 29.0], "elements": "Si Si O O Si O Si O Si Si O O O O O O Si O O Si O O Si O O O O O Si O O O O Si O O Si Si O O Si O Si Si O O Si Si O O O O O O Si O O O O O O O Si O O Si O Si Si O O Si O O O O O O Hf O Hf O O O Hf O O O O O O O Hf O O Hf O O O Hf O Hf Hf Hf Hf O Hf O Hf Hf O Hf O O O O O Hf O O Hf Hf O O Hf Hf O O O O O O O O O Hf Hf O O O Hf O Hf Hf O O O Ge O O O O O O O Ge Ti O Ti Ti Ti O O Ge Ge O O O", "tags": "010100001110000111011110010011111110011000011100010101100011100111101110222111122111211111221222111121221221211221212112212121111211122211211112111111111111111111111111", "positions_angstrom": [[4.026, 0.804, 6.012], [9.031, 3.915, 10.578], [7.85, 9.579, 5.166], [7.659, 6.676, 10.015], [6.425, 9.243, 5.923], [7.815, 1.216, 8.379], [9.622, 6.257, 5.841], [5.628, 2.714, 8.659], [3.229, 6.351, 17.757], [2.645, 2.551, 10.681], [9.644, 2.576, 11.314], [0.784, 2.546, 5.321], [5.471, 4.987, 5.372], [0.204, 5.222, 5.14], [9.85, 6.064, 7.46], [5.355, 7.656, 9.305], [6.938, 2.119, 9.361], [1.832, 9.841, 9.278], [6.724, 6.075, 7.433], [6.4, 6.419, 8.991], [10.1, 4.517, 9.536], [3.616, 3.716, 10.118], [1.271, 4.362, 12.874], [9.876, 7.841, 5.494], [8.093, 5.905, 5.331], [6.205, 9.189, 11.544], [2.8, 4.302, 5.26], [1.184, 4.244, 7.333], [7.628, 6.347, 11.642], [4.439, 6.772, 14.337], [1.661, 5.946, 9.238], [2.065, 1.89, 9.315], [4.968, 3.085, 15.896], [4.693, 3.994, 8.95], [5.608, 5.143, 9.57], [3.598, 0.368, 7.545], [8.024, 10.09, 8.289], [1.842, 6.386, 10.811], [1.445, 9.938, 19.6], [4.524, 2.376, 5.856], [1.084, 0.961, 5.624], [5.212, 10.276, 5.539], [9.383, 9.387, 5.735], [7.318, 10.25, 11.074], [8.237, 2.221, 13.833], [3.398, 1.412, 11.526], [1.238, 4.073, 5.722], [2.177, 0.593, 8.334], [4.113, 4.438, 7.513], [5.284, 1.245, 13.247], [6.049, 7.687, 5.525], [3.41, 6.389, 11.378], [2.629, 0.649, 5.143], [8.115, 9.588, 9.807], [8.345, 7.752, 14.273], [6.734, 9.429, 7.526], [9.28, 9.691, 7.341], [1.032, 0.646, 7.212], [7.781, 3.425, 9.71], [1.657, 3.207, 11.777], [1.216, 7.855, 10.828], [10.432, 10.447, 5.042], [4.257, 4.004, 5.955], [6.62, 1.165, 10.636], [8.384, 4.893, 11.715], [1.924, 9.283, 10.777], [1.026, 10.132, 11.85], [0.467, 5.274, 8.353], [3.7, 1.207, 13.117], [8.471, 7.261, 12.687], [3.503, 9.074, 11.109], [6.55, 6.152, 5.838], [5.54, 9.801, 23.146], [8.006, 8.382, 21.803], [2.99, 9.925, 23.259], [2.408, 10.405, 16.952], [5.589, 4.276, 18.503], [7.614, 2.838, 19.882], [9.239, 4.153, 15.42], [0.013, 9.952, 23.302], [9.842, 1.378, 22.949], [1.778, 2.953, 19.516], [0.201, 8.18, 21.185], [0.135, 4.98, 16.591], [9.608, 4.715, 22.816], [6.557, 1.68, 18.009], [4.076, 1.472, 18.549], [8.024, 5.127, 17.49], [8.941, 6.609, 15.311], [0.318, 1.22, 21.314], [3.101, 6.582, 23.187], [8.03, 4.53, 21.632], [5.21, 0.419, 17.131], [0.605, 3.041, 23.095], [8.474, 6.408, 23.277], [6.761, 9.986, 21.576], [5.784, 9.605, 18.418], [2.58, 4.843, 13.775], [5.469, 4.155, 21.248], [8.565, 0.497, 15.426], [5.569, 1.326, 21.34], [6.096, 7.736, 18.818], [4.245, 8.264, 22.697], [1.934, 3.037, 21.57], [6.232, 2.596, 14.318], [2.757, 8.291, 21.283], [1.646, 9.988, 21.652], [0.158, 4.854, 21.133], [4.296, 1.078, 22.95], [9.823, 9.511, 18.844], [1.876, 3.007, 16.983], [9.667, 8.057, 22.854], [0.414, 6.468, 23.158], [5.626, 8.263, 20.925], [2.835, 4.829, 21.342], [9.822, 3.349, 18.727], [5.822, 1.768, 23.958], [5.576, 2.674, 19.576], [8.612, 10.347, 17.228], [8.692, 2.988, 23.658], [6.971, 6.356, 21.759], [8.576, 1.663, 18.434], [8.08, 0.898, 22.228], [8.336, 10.453, 19.792], [4.364, 4.965, 22.851], [6.02, 4.868, 16.74], [4.744, 9.39, 15.84], [9.03, 2.372, 16.36], [7.202, 4.292, 15.143], [3.521, 3.042, 23.02], [0.228, 8.323, 17.325], [7.203, 6.275, 19.816], [4.296, 6.932, 18.81], [5.593, 6.794, 23.133], [2.775, 1.173, 21.428], [1.728, 6.492, 21.588], [3.047, 3.661, 15.523], [10.031, 5.973, 18.857], [6.053, 4.321, 23.637], [8.453, 0.082, 12.175], [1.99, 1.12, 18.593], [6.752, 7.985, 14.374], [8.594, 4.711, 19.542], [6.882, 2.835, 22.718], [2.76, 7.526, 16.728], [5.971, 6.948, 16.785], [0.06, 3.968, 13.866], [5.363, 7.883, 15.368], [5.98, 6.473, 11.99], [10.479, 0.917, 13.891], [2.068, 5.632, 18.619], [10.489, 0.861, 18.281], [3.844, 5.252, 16.669], [5.18, 4.104, 13.273], [2.999, 2.263, 14.14], [9.32, 1.523, 12.638], [4.381, 5.62, 12.965], [8.327, 7.932, 18.192], [0.922, 4.217, 18.182], [4.938, 7.985, 11.025], [9.37, 6.726, 17.328], [6.623, 0.909, 15.537], [3.001, 10.33, 13.616], [1.702, 8.875, 16.474], [1.265, 10.164, 13.599], [0.921, 5.593, 11.878], [1.126, 8.914, 14.797], [8.946, 9.213, 14.59]]}, "structure_after_r2SCAN": {"cell_angstrom": [10.5, 10.5, 29.0], "elements": "Si Si O O Si O Si O Si Si O O O O O O Si O O Si O O Si O O O O O Si O O O O Si O O Si Si O O Si O Si Si O O Si Si O O O O O O Si O O O O O O O Si O O Si O Si Si O O Si O O O O O O Hf O Hf O O O Hf O O O O O O O Hf O O Hf O O O Hf O Hf Hf Hf Hf O Hf O Hf Hf O Hf O O O O O Hf O O Hf Hf O O Hf Hf O O O O O O O O O Hf Hf O O O Hf O Hf Hf O O O Ge O O O O O O O Ge Ti O Ti Ti Ti O O Ge Ge O O O", "tags": "010100001110000111011110010011111110011000011100010101100011100111101110222111122111211111221222111121221221211221212112212121111211122211211112111111111111111111111111", "positions_angstrom": [[4.026, 0.804, 6.012], [9.075, 3.886, 10.544], [7.85, 9.579, 5.166], [7.78, 6.616, 9.942], [6.425, 9.243, 5.923], [7.815, 1.216, 8.379], [9.622, 6.257, 5.841], [5.628, 2.714, 8.659], [3.526, 6.39, 17.594], [2.728, 2.539, 10.654], [9.741, 2.537, 11.191], [0.784, 2.546, 5.321], [5.471, 4.987, 5.372], [0.204, 5.222, 5.14], [9.85, 6.064, 7.46], [5.478, 7.683, 9.311], [6.954, 2.132, 9.359], [1.82, 9.801, 9.213], [6.724, 6.075, 7.433], [6.464, 6.408, 8.991], [10.144, 4.51, 9.528], [3.607, 3.769, 10.084], [1.422, 4.342, 12.813], [9.876, 7.841, 5.494], [8.093, 5.905, 5.331], [6.276, 9.225, 11.584], [2.8, 4.302, 5.26], [1.184, 4.244, 7.333], [7.753, 6.335, 11.574], [4.614, 6.85, 14.199], [1.667, 6.01, 9.188], [2.093, 1.869, 9.325], [5.216, 3.062, 15.803], [4.715, 4.013, 8.94], [5.636, 5.153, 9.564], [3.598, 0.368, 7.545], [8.024, 10.09, 8.289], [1.938, 6.405, 10.761], [1.793, 9.947, 19.423], [4.524, 2.376, 5.856], [1.084, 0.961, 5.624], [5.212, 10.276, 5.539], [9.383, 9.387, 5.735], [7.392, 10.272, 11.084], [8.446, 2.242, 13.719], [3.612, 1.453, 11.429], [1.238, 4.073, 5.722], [2.177, 0.593, 8.334], [4.113, 4.438, 7.513], [5.493, 1.247, 13.157], [6.049, 7.687, 5.525], [3.516, 6.43, 11.3], [2.629, 0.649, 5.143], [8.125, 9.578, 9.797], [8.583, 7.752, 14.132], [6.734, 9.429, 7.526], [9.28, 9.691, 7.341], [1.032, 0.646, 7.212], [7.813, 3.437, 9.671], [1.739, 3.115, 11.783], [1.301, 7.866, 10.885], [10.432, 10.447, 5.042], [4.257, 4.004, 5.955], [6.695, 1.189, 10.65], [8.439, 4.847, 11.699], [1.997, 9.289, 10.714], [1.171, 10.215, 11.772], [0.467, 5.274, 8.353], [3.912, 1.211, 13.016], [8.66, 7.259, 12.544], [3.589, 9.114, 10.974], [6.55, 6.152, 5.838], [5.895, 9.824, 22.964], [8.361, 8.405, 21.622], [3.346, 9.948, 23.078], [2.626, 10.453, 16.753], [5.882, 4.3, 18.352], [7.928, 2.869, 19.723], [9.449, 4.167, 15.363], [0.368, 9.976, 23.12], [10.197, 1.401, 22.768], [2.103, 2.986, 19.341], [0.542, 8.194, 21.0], [0.439, 4.99, 16.441], [9.964, 4.739, 22.635], [6.872, 1.69, 17.867], [4.377, 1.484, 18.387], [8.334, 5.116, 17.294], [9.189, 6.608, 15.16], [0.672, 1.245, 21.13], [3.457, 6.606, 23.005], [8.385, 4.553, 21.451], [5.526, 0.446, 17.003], [0.961, 3.064, 22.914], [8.83, 6.431, 23.095], [7.117, 10.01, 21.394], [6.104, 9.626, 18.285], [2.743, 4.843, 13.674], [5.817, 4.176, 21.066], [8.828, 0.488, 15.293], [5.925, 1.349, 21.159], [6.411, 7.758, 18.658], [4.6, 8.288, 22.516], [2.29, 3.06, 21.388], [6.463, 2.59, 14.218], [3.113, 8.315, 21.102], [2.002, 10.011, 21.471], [0.502, 4.876, 20.946], [4.652, 1.101, 22.768], [10.15, 9.521, 18.706], [2.158, 3.013, 16.842], [10.022, 8.08, 22.672], [0.77, 6.491, 22.976], [5.97, 8.271, 20.753], [3.19, 4.853, 21.161], [10.138, 3.368, 18.563], [6.178, 1.792, 23.776], [5.893, 2.695, 19.421], [8.925, 10.348, 17.078], [9.048, 3.011, 23.476], [7.326, 6.38, 21.578], [8.888, 1.675, 18.294], [8.436, 0.921, 22.047], [8.645, 10.45, 19.636], [4.72, 4.988, 22.67], [6.278, 4.884, 16.59], [5.012, 9.418, 15.723], [9.277, 2.37, 16.239], [7.424, 4.298, 15.0], [3.876, 3.065, 22.839], [0.527, 8.331, 17.186], [7.53, 6.286, 19.63], [4.61, 6.952, 18.635], [5.949, 6.817, 22.952], [3.13, 1.197, 21.247], [2.084, 6.515, 21.407], [3.312, 3.67, 15.397], [10.326, 6.003, 18.688], [6.408, 4.344, 23.456], [8.591, 0.082, 12.122], [2.29, 1.142, 18.427], [6.99, 7.985, 14.236], [8.92, 4.731, 19.381], [7.237, 2.858, 22.537], [3.064, 7.566, 16.568], [6.261, 6.963, 16.62], [0.215, 3.957, 13.79], [5.604, 7.908, 15.234], [6.113, 6.484, 11.908], [10.676, 0.934, 13.813], [2.366, 5.682, 18.462], [10.787, 0.867, 18.15], [4.124, 5.286, 16.5], [5.323, 4.142, 13.254], [3.213, 2.257, 14.041], [9.507, 1.506, 12.546], [4.526, 5.643, 12.878], [8.62, 7.946, 18.012], [1.226, 4.252, 18.036], [5.027, 8.03, 11.008], [9.657, 6.753, 17.151], [6.889, 0.913, 15.399], [3.206, 10.329, 13.487], [1.978, 8.894, 16.317], [1.469, 10.189, 13.512], [1.059, 5.54, 11.794], [1.37, 8.887, 14.651], [9.204, 9.2, 14.436]]}, "run_times": ["melt and quench of 2 cells with the learned potential PET-MAD, 64 runs (168 atoms): 2,103 to 5,665 s each on 4 vCPUs (AMD EPYC, Intel Xeon).", "r²SCAN relaxation, 126 runs (168 atoms): 106 to 608 s each on 16 vCPUs (AMD EPYC, Intel Xeon).", "HSE06 single point, 4 runs (168 atoms): 455 to 755 s each on 16 vCPUs (AMD EPYC)."]}